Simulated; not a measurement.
{"formula": "EuBi2S4", "space_group": "Pnma", "property": "surface energy and work function", "of": {"face": "(0 0 1)", "termination": "S, with S at 0.18 Å and Eu at 0.85 Å beneath it as cut"}, "method": {"name": "r²SCAN on a slab", "program": "dft", "known_error": "In our r²SCAN tests on four faces of Fe and Ni, work functions were 0.25 to 1.0 eV too low, and Fe's mean surface energy matched measurement; other magnets' are untested."}, "notes": ["The slab was started in the crystal's magnetic order, and no other was tried at the face.", "The surface stress is rough: in our test on one face of a metal, it went from 0.8 to 1.9 N/m with the mesh and the thickness.", "The moments are sizes, for each element's outermost atoms, however deep those lie. Each is within a sphere whose radius is about 0.4 of its atom's shortest bond, so a change in that bond at the face changes the value by that alone.", "The cut breaks 12.6 Eu–S (2.98 to 3.49 Å) and 4.2 Bi–S (3.03 Å) bonds per nm², for the two new faces together.", "The slab is bare and stoichiometric. A learned potential (PET-OMat) chose its cut and starting positions, from which r²SCAN relaxed it, with its middle held. A reconstruction may have been missed, and no other thickness was tried.", "The values leave out spin–orbit coupling.", "The remaining notes are on the crystal's structure and ground state.", "r²SCAN can make the volume of a compound of divalent Eu 5% too small.", "r²SCAN puts europium's filled 4f states too high, so the real gap may be much wider than r²SCAN's.", "r²SCAN can choose the wrong magnetic order, or give one to a crystal that really has none."], "caution": "The crystal's structure or ground state is in some doubt; see the notes after the results.", "structure": {"cell": {"a": 11.653, "b": 4.082, "c": 14.579}, "sites": [["Eu", "4c", 0.2319, 0.25, 0.1533], ["Bi", "4c", 0.3878, 0.25, 0.405], ["Bi", "4c", 0.4356, 0.25, 0.8916], ["S", "4c", 0.1755, 0.25, 0.514], ["S", "4c", 0.2409, 0.25, 0.8005], ["S", "4c", 0.4448, 0.25, 0.59], ["S", "4c", 0.4847, 0.25, 0.2118]], "relaxed_in": "r²SCAN", "starting_structure": "a calculated one from the Materials Project", "slab": {"atoms": 28, "thickness_A": 14.6, "surface_cell": {"a": 4.08, "b": 11.65, "gamma": 90.0}}}, "values": {"surface_energy_J_per_m2": 0.46, "work_function_eV": 4.26, "tensile_surface_stress_averaged_over_directions_N_per_m": 0.5, "outer_atoms_move_out_from_slab_middle_A": {"S": 0.02}, "moment_within_spheres_of_topmost_atoms_μB": {"Eu": 6.8}, "their_moment_within_spheres_in_the_crystal_μB": {"Eu": 6.81}}, "ground_state": {"method": "r²SCAN", "program": "dft", "energy_above_hull_meV_per_atom": 20, "magnetic_order": "ferromagnetic", "kind_of_order_is_decided_in_this_method": false}, "notes_on_the_results": {"notes": ["Another cut of this face gives 0.46 J/m².", "The remaining notes are on the crystal's structure and ground state.", "Learned potentials relaxed some other structures of this formula and put them higher, and DFT didn't calculate them, so one may still be lower.", "The magnetic order is undecided, since the lowest states are too close to rank with confidence."]}, "run_times": {"this_property": ["The learned potential PET-OMat, first guess at the structure, which DFT may not use (28 atoms): 10 s on 4 vCPUs (Intel Xeon).", "The learned potential PET-OMat, screening and relaxations of candidate slabs, 4 runs: from 73 s (at most 96 atoms, 1 face) to 5.3 min (at most 96 atoms, 12 faces) on 16 vCPUs (Intel Xeon), summing to 11 min.", "r²SCAN relaxation in a fixed cell, 5 runs (spin-polarised, cell with vacuum): from 1.8 min (56 atoms, 18 k-points, 7 steps) to 13 min (56 atoms, 18 k-points, 8 steps) on 16 vCPUs, summing to 25 min.", "r²SCAN single point, 8 runs (spin-polarised): from 1.8 min (28 atoms, 70 k-points, cell with vacuum) to 5.5 min (56 atoms, 42 k-points, cell with vacuum) on 16 vCPUs (Intel Xeon), summing to 27 min.", "Together these used 17 vCPU-hours.", "These runs were for 5 cuts of its faces together."]}}